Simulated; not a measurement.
{"formula": "Sc4Zn", "space_group": "I4/mmm", "property": "magnetic moments under pressure", "method": {"name": "r²SCAN, from cells of slightly less and more volume with the shape and atoms relaxed, at 0 K", "program": "dft", "known_error": "In our tests of r²SCAN on three strongly magnetic metals, the net moment's fall with pressure was within 12% of the measured one in two of them, but three times too small in YFe₂, and in 29 crystals whose d ln m/d ln V was 1 or more, another meta-GGA found no magnetic order in half, and typically differed by a factor of two in the rest."}, "notes": ["The remaining notes are on the crystal's structure and ground state.", "r²SCAN can give a metal moments that are too large, or that the real one lacks, and can choose the wrong order."], "caution": "The crystal's structure or ground state is in some doubt; see the notes after the results.", "structure": {"cell": {"a": 3.308, "c": 20.713}, "sites": [["Sc", "4e", 0, 0, 0.193], ["Sc", "4e", 0, 0, 0.4177], ["Zn", "2a", 0, 0, 0]], "relaxed_in": "r²SCAN", "starting_structure": "a calculated one from the Alexandria database"}, "values": {"log_moment_slope_with_log_volume": 0.03, "hydrostatic_bulk_modulus_GPa": 62.8}, "ground_state": {"method": "r²SCAN", "program": "dft", "energy_above_hull_meV_per_atom": 56, "magnetic_order": "ferromagnetic", "kind_of_order_is_decided_in_this_method": false}, "notes_on_the_results": {"notes": ["With 2% less and more volume (steps of 0.02 in ln V), and the shape and atoms relaxed, in the same magnetic order, the pressure changes by +1.30 and −1.21 GPa, which is a bulk modulus of 62.8 GPa. Each 1% of volume changes a by 0.34% and c by 0.32%.", "The integral of the spin density's size, which is 0.57 μB per atom, changes by −0.05% when squeezed and by +0.05% when stretched, so d ln m/d ln V is 0.03. The net moment changes by +0.003 and −0.003 μB per formula unit.", "The remaining notes are on the crystal's structure and ground state.", "The magnetic order is undecided, since the lowest states are too close to rank with confidence."]}, "run_times": {"this_property": ["r²SCAN relaxation in a fixed cell, 5 runs (5 atoms, 1,125 k-points, spin-polarised): from 13 s (1 step) to 21 s (3 steps) on 16 vCPUs (AMD EPYC), summing to 82 s."]}}